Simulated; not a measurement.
{"molecule": "MoCl3Br", "what": "The cross section and rate for the ionisation of bromotrichloromolybdenum by electrons, with its polarisability, in the gas", "formula": "BrCl3Mo", "about": "Each species is calculated as one molecule in vacuum, in its lowest form found. Molecules are chosen to fill series, and some have never been made.", "series": ["The ions of MCl3Br, in the gas", "The ions of MoCl3X, in the gas", "The ions of MoClₙBr, in the gas", "The ions of MoCl₄₋ₙBrₙ, in the gas", "The ions of MoCl3Brₙ, in the gas"], "method": {"structure": "The lowest form found of the neutral, a triplet, from starts that the learned potential OrbMol-v2 proposed. It was relaxed in ωB97X-D3(BJ), in PySCF.", "cross_section": "The binary-encounter-Bethe (BEB) model of Kim and Rudd (Phys. Rev. A 50, 3954), a formula with no fitted constant, on the binding and kinetic energies of Hartree–Fock orbitals from PySCF 2.15.1. Those are in def2-TZVP. The level with the largest share (76%) of the orbital that ωB97X-D3(BJ)'s ion lacks is moved to ωB97M-V's vertical ionisation energy, as is any that lies above that, and the others keep Hartree–Fock's energies, which are often too deep. The rates depend strongly on those levels, so they're rougher than the peak. It's the total over all the ions that a collision gives, but leaves out excitation followed by autoionisation. Orbitals of like energies are listed together. Atoms beyond Ne have that basis uncontracted, and SBKJC core potentials, after Huo and Kim (Chem. Phys. Lett. 319, 576). Ionisation from those cores is left out.", "on_G₀W₀'s_levels": "The same sum, on ωB97X-D3(BJ)'s orbitals in that basis, with their binding energies from PySCF's G₀W₀ (density-fitted, by analytic continuation), and with no level moved. Each estimates a band of the photoelectron spectrum, without spin–orbit coupling, though beyond about 20 eV a real band often breaks up into satellites. Levels that DFT puts deeper than 40 eV only keep DFT's energies, and are marked so. A level's make-up is Löwdin's, in the free atoms' orbitals. Each spin has levels of its own, which only roughly stand for the ion's multiplets.", "dipole_and_polarisability": "ωB97M-V without its VV10 term, in PySCF, with all electrons in x2c-TZVPPall and diffuse functions. The polarisability is the electronic part alone, from the dipole in small static fields."}, "checks_against_measurements": ["On 1 measured peak cross section of a transition metal's compound, BEB on Hartree–Fock's levels is off by 0.30 Å² (2.0%), but that is too few to judge. BEB on G₀W₀'s levels is off by 9.7%.", "The rates, and the cross sections away from the peak, aren't checked.", "On 23 measured first photoelectron bands of transition metals' compounds (mostly closed shells), G₀W₀ is off by a mean of 0.25 eV (2.6%) and at most 0.7 eV, which passes the limit of 5% that was set beforehand. Their deeper levels aren't checked.", "On 16 measured polarisabilities (of hydrides, halides, three metallocenes and OsO4), ωB97M-V is off by a mean of 0.31 Å³ (3.6%), which passes the limit of 6% that was set beforehand, as do its trends. It had no case like this one, so this counts as unchecked."], "vertical_ionisation_energy_eV": {"ωB97M-V": 9.02, "PBE0-D3(BJ)": 8.83, "r²SCAN-D4": 8.55, "B2GP-PLYP-D3(BJ)": 8.52, "CCSD(T)": 8.73}, "Hartree–Fock_orbitals_[binding_eV,kinetic_eV,electrons]": [[11.3, 36.5, 2, "moved to the ionisation energy"], [12.0, 19.8, 2], [12.6, 24.3, 2], [12.9, 24.1, 1], [13.2, 24.2, 1], [13.6, 22.1, 4], [13.8, 22.5, 2], [14.2, 22.7, 3], [14.5, 23.6, 1], [15.3, 24.7, 1], [15.3, 28.8, 5], [16.9, 41.9, 2], [28.5, 14.5, 2], [30.0, 16.0, 6], [52.6, 50.4, 3], [56.6, 50.2, 3], [84.5, 33.2, 1], [87.6, 32.9, 1]], "BEB_cross_section_Å²": {"10 eV": 0.152, "12 eV": 0.471, "15 eV": 1.96, "20 eV": 6.15, "30 eV": 11.5, "50 eV": 15.7, "70 eV": 16.5, "100 eV": 15.9, "200 eV": 12.5, "500 eV": 7.22, "1000 eV": 4.35}, "its_peak": {"eV": 72, "Å²": 16.5}, "BEB_rate_coefficient_for_Maxwellian_electrons_m³_per_s": {"kT = 2 eV": {"value": 3.6e-16, "with_the_methods'_highest_and_lowest_ionisation_energies": [3.6e-16, 4.4e-16]}, "kT = 3 eV": {"value": 3e-15, "with_the_methods'_highest_and_lowest_ionisation_energies": [3e-15, 3.4e-15]}, "kT = 5 eV": {"value": 2.1e-14, "with_the_methods'_highest_and_lowest_ionisation_energies": [2.1e-14, 2.2e-14]}, "kT = 10 eV": {"value": 1.1e-13, "with_the_methods'_highest_and_lowest_ionisation_energies": [1.1e-13, 1.2e-13]}}, "on_G₀W₀'s_levels": {"G₀W₀_levels_[binding_eV,kinetic_eV,electrons,make-up]": [[9.1, 46.8, 2, "45% Mo 4d, 34% Cl 3p"], [11.2, 20.7, 2, "68% Br 4p, 30% Cl 3p"], [11.6, 21.8, 2, "59% Br 4p, 39% Cl 3p"], [11.9, 24.4, 1, "100% Cl 3p"], [12.2, 24.5, 1, "100% Cl 3p"], [12.6, 22.3, 6, "76% Cl 3p, 21% Br 4p"], [13.1, 23.5, 2, "74% Cl 3p, 20% Mo 4d"], [13.1, 24.6, 1, "48% Br 4p, 26% Cl 3p"], [13.4, 24.5, 1, "39% Br 4p, 37% Cl 3p"], [13.9, 31.0, 6, "60% Cl 3p, 34% Mo 4d"], [14.0, 26.2, 2, "82% Cl 3p"], [24.4, 14.9, 2, "90% Br 4s"], [25.2, 16.1, 6, "90% Cl 3s"], [47.4, 50.1, 3, "98% Mo 4p", "DFT's"], [49.0, 50.1, 3, "98% Mo 4p", "DFT's"], [75.3, 33.2, 2, "98% Mo 4s", "DFT's"]], "BEB_cross_section_Å²": {"10 eV": 0.114, "12 eV": 0.528, "15 eV": 3.09, "20 eV": 8.0, "30 eV": 14.0, "50 eV": 18.5, "70 eV": 19.1, "100 eV": 18.3, "200 eV": 14.1, "500 eV": 8.08, "1000 eV": 4.85}, "its_peak": {"eV": 68, "Å²": 19.1}, "BEB_rate_coefficient_for_Maxwellian_electrons_m³_per_s": {"kT = 2 eV": 4.6e-16, "kT = 3 eV": 4e-15, "kT = 5 eV": 2.7e-14, "kT = 10 eV": 1.4e-13}, "agreement": "Its first level, at 9.11 eV, is 1% above ωB97M-V's vertical ionisation energy without its spin–orbit shift. Its peak is 16% above that on Hartree–Fock's levels, and its rate at kT = 3 eV is 33% above theirs."}, "in_ωB97M-V": {"dipole_moment_D": 0.07, "mean_polarisability_Å³": 16.5}, "atoms_in_ωB97X-D3(BJ)_Å": "Mo 0.000 0.000 0.000; Cl 0.450 -2.029 -0.786; Cl -2.169 0.196 0.437; Cl 0.639 1.554 -1.453; Br 1.202 0.310 2.011", "run_times": ["ωB97X-D3(BJ) relaxations of a neutral species, with its vibrations, and its single points in four functionals and with spin–orbit coupling, and its ions at that structure, its Hartree–Fock orbitals and its dipole in small fields, in PySCF (5 atoms): 908 s on 8 vCPUs (Intel Xeon).", "ωB97X-D3(BJ) single points of a neutral and its cation, with the neutral's Hartree–Fock orbitals and G0W0 levels, in PySCF (5 atoms): 260 s on 4 vCPUs (Intel Xeon)."]}